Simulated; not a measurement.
{"formula": "HoNi9In2", "space_group": "P4/mbm", "property": "magnetic ground state among collinear orders", "method": {"name": "r²SCAN", "program": "our DFT code", "known_error": "On metals of V to Ni other than oxides and halides in our tests, it told rightly whether a magnet has a net moment or is an antiferromagnet in 82 of 96, made strong magnets' net moments 14% too large on average, and gave moments to 13 of 22 that have no magnetic order. Its competing phases and elements may have used any of our builds. Put on one zero, their energies agreed within 0.13 meV per atom in nine of ten, but about one magnetic run in fifty ended in another state."}, "notes": ["The moments are spins alone, and a site's is that within a sphere whose radius is about 0.4 of its atom's shortest bond.", "A label such as Ni1 counts that element's sites, in the structure's order.", "Ho is calculated as trivalent, with its 4f electrons held in the core, so their moment and levels are left out. Its PAW file is pslibrary's, regenerated with an added f projector that was set by agreement with VASP.", "Plain r²SCAN's moments in the antiferromagnetic metals that we tested were about right where the measured ones are large, but 1 to 2 μB too high where those are about 2 μB or less. Plain r²SCAN also gives moments, small or large, to many metals that have no magnetic order."], "caution": "Some of these results are doubtful; see the notes after them.", "values": {"magnetic_order_without_4f_moments": "antiferromagnetic", "kind_of_order_is_decided_in_this_method": true, "net_moment_without_4f_moments_μB_per_formula_unit": 0.0, "site_moments_without_4f_moments_μB": {"Ni1": [0.53, -0.53], "Ni2": [0.63, -0.63], "Ni3": [0.46, -0.46]}, "list_of_orders": [{"order": "the ground state's order (spins opposed in none of the Ni3–Ni3 pairs at 2.39 Å, all at 2.42 Å and none of the Ni2–Ni2 pairs at 2.48 Å)", "energy_meV_per_magnetic_atom": -8.6}, {"order": "parallel spins", "energy_meV_per_magnetic_atom": 0}, {"order": "spins opposed in none of the Ni3–Ni3 pairs at 2.39 Å, all at 2.42 Å and half of the Ni2–Ni2 pairs at 2.48 Å (0.4 μB on only 7/9 of the Ni)", "energy_meV_per_magnetic_atom": 8.9}]}, "structure": {"cell": {"a": 8.132, "c": 4.831}, "sites": [["Ho", "2a", 0, 0, 0], ["Ni", "2c", 0, 0.5, 0.5], ["Ni", "8j", 0.0639, 0.2057, 0.5], ["Ni", "8k", 0.1764, 0.6764, 0.2517], ["In", "4g", 0.3752, 0.8752, 0]], "relaxed_in": "r²SCAN", "starting_structure": "a calculated one from the Materials Project"}, "ground_state": {"method": "r²SCAN", "program": "our DFT code", "energy_above_hull_meV_per_atom": 13}, "notes_on_the_results": {"notes": ["By their coarse meshes of k-points, the list's energies can be several meV off.", "Spins are parallel out to 2.40 Å, and opposed in all of the Ni3–Ni3 pairs at 2.43 Å and in none of the Ni2–Ni3 pairs at 2.44 Å. The spins form (001) layers 1.2 to 2.4 Å apart, three up and three down.", "This is the lowest state found from 22 collinear starts. The list's distances and energies, per Ni, are from rougher runs with fewer k-points, on the structure relaxed from parallel spins. With the two compared states relaxed and with the full k-points, this state lies 8.8 meV per Ni below parallel spins. The list leaves out the state without moments, which lies at +16.3."]}}